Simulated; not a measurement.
{"formula": "MgTe", "space_group": "R-3m", "property": "band gap", "method": {"name": "HSE06, without phonons or spin–orbit coupling, but for the values that name the coupling", "program": "dft", "known_error": "In our tests on 150 semiconductors to which it gave 1 to 4 eV, HSE06 missed the measured gap by 0.3 eV on average, and was up to about 1 eV too narrow in ionic ones."}, "notes": ["The change that spin–orbit coupling makes to the gap is from HSE06 made self-consistent with it.", "In our tests on 16 gaps under 4 eV, HSE06 with the coupling was 0.2 eV narrower than measured on average, and it can be 1 eV narrower in an ionic crystal.", "Coordinates of k are in the reciprocal axes of the conventional cell."], "caution": "The crystal's structure or ground state is in some doubt; see the notes after the results.", "structure": {"cell": {"a": 4.633, "c": 21.358}, "sites": [["Mg", "6c", 0, 0, 0.1173], ["Te", "6c", 0, 0, 0.2526]], "relaxed_in": "r²SCAN+rVV10", "starting_structure": "a calculated one from the Alexandria database"}, "values": {"band_gap_eV": 2.83, "gap_type": "indirect", "valence_top_at": "Γ", "conduction_bottom_at": "zone-boundary point k = (0, 0.5, 1)", "least_direct_gap_eV": 2.96, "least_direct_gap_at": "Γ", "band_gap_with_spin_orbit_eV": 2.67, "least_direct_gap_with_spin_orbit_eV": 2.8}, "measured": ["Measured on MgTe (zincblende, F-43m): band gap 3.4 eV (direct, low temperature).", "Measured on MgTe (phase not stated): band gap 3.49 eV.", "Measured on MgTe (F-43m): band gap 3.67 eV (2 K).", "Measured on MgTe (F-43m): band gap 3.6 eV.", "Measured on MgTe (F-43m): band gap 3.5 eV (quoted in the Experimental column of Table 1)."], "ground_state": {"method": "r²SCAN+rVV10", "program": "dft", "energy_above_hull_meV_per_atom": 71, "band_gap_eV": 2.47, "band_gap_with_spin_orbit_eV": 2.33, "magnetic_order": "none"}, "notes_on_the_results": {"notes": ["The remaining notes are on the crystal's structure and ground state.", "The crystal lies 71 meV per atom above another structure of this formula, a measured one (COD 1538744) in space group P6_3mc."]}, "run_times": {"this_property": ["HSE06 single point with band energies (4 atoms, 108 k-points, bands at 1 k-point): 13 s on 16 vCPUs (AMD EPYC).", "HSE06 single point (4 atoms, 36 k-points): 6 s on 16 vCPUs (AMD EPYC).", "HSE06+SOC single point (4 atoms, 36 k-points): 17 s on 16 vCPUs (AMD EPYC).", "Together these used 9.6 vCPU-minutes."]}}